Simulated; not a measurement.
{"material": "amorphous N₃₈H₃₂Si₃₀ at 2.522 g/cm³", "nominal_atomic_percent": {"H": 32.0, "N": 38.0, "Si": 30.0}, "how_its_cells_were_made": "Learned potentials (NEPs) cooled 6 melts of about 130 atoms (starting temperature 4000 K) at 8.8 to 35 K/ps, at the stated density. Of several coolings of each, the amorphous one of lowest energy was annealed by the learned potential PET-MAD. The amorphous ones were 1 from NEP89 and 5 from the NEP fitted to PBEsol. VASP, in r²SCAN+rVV10 without spin, then relaxed each glass's atoms at 0 K. Springs hindered gas molecules from forming while it was hot. The density is an input. So fast a quench leaves far more dangling bonds than a real film has, and the composition may really crystallise or unmix.", "cell": "Number 1 of 6. One cell's values scatter about the glass's.", "atoms_in_the_cell": {"H": 41, "N": 49, "Si": 39}, "structure": {"method": "A learned potential's quench, last relaxed in r²SCAN+rVV10 by our DFT code.", "cubic_cell_side_angstrom": 10.627, "positions_angstrom": {"H": [[8.25, 5.26, 7.64], [9.4, 0.96, 7.49], [6.15, 6.75, 9.25], [3.93, 7.18, 10.44], [6.08, 2.97, 0.2], [2.81, 7.65, 4.99], [1.53, 4.54, 2.0], [8.62, 1.43, 3.84], [6.19, 1.62, 4.06], [3.35, 3.59, 8.2], [6.67, 2.92, 7.78], [7.16, 2.45, 2.14], [5.12, 8.07, 4.22], [7.2, 7.53, 4.61], [4.52, 6.59, 7.77], [8.31, 2.56, 9.73], [2.49, 6.49, 1.15], [4.66, 8.55, 0.36], [7.64, 0.1, 0.12], [1.21, 4.69, 4.39], [5.13, 8.18, 6.2], [9.62, 9.41, 0.38], [9.15, 10.2, 5.86], [7.66, 1.29, 7.08], [2.45, 2.96, 9.46], [8.46, 10.09, 8.47], [6.78, 8.97, 1.99], [9.17, 0.28, 1.97], [7.65, 7.59, 0.17], [5.45, 5.85, 3.8], [3.25, 10.5, 6.21], [7.31, 8.36, 7.14], [9.04, 7.73, 8.21], [6.61, 8.73, 10.16], [9.1, 7.08, 6.07], [2.98, 3.56, 1.4], [5.07, 4.73, 7.25], [8.15, 8.35, 3.45], [5.33, 4.56, 9.41], [4.91, 6.89, 1.64], [4.9, 4.41, 0.47]], "N": [[0.22, 2.77, 8.38], [5.22, 4.51, 1.43], [6.19, 2.28, 8.4], [9.94, 0.18, 2.64], [1.39, 7.02, 9.79], [10.15, 3.93, 5.89], [2.01, 10.36, 0.35], [0.77, 8.0, 7.29], [7.63, 4.97, 10.57], [3.93, 0.9, 9.18], [9.88, 6.72, 5.54], [4.13, 0.98, 1.39], [2.05, 6.97, 5.02], [10.23, 3.88, 0.5], [4.32, 10.62, 3.99], [10.02, 5.39, 3.1], [7.3, 4.92, 7.71], [8.5, 1.92, 4.74], [0.36, 9.18, 4.62], [7.96, 4.91, 4.77], [10.12, 1.09, 10.38], [3.37, 8.57, 2.46], [4.99, 9.38, 10.53], [5.98, 3.63, 5.3], [2.06, 2.5, 10.28], [8.95, 8.17, 2.86], [1.9, 0.36, 3.19], [0.77, 8.48, 1.87], [9.89, 5.46, 8.68], [7.39, 6.12, 2.42], [10.18, 9.05, 10.22], [7.59, 8.49, 10.33], [3.61, 6.26, 8.09], [1.01, 10.62, 8.32], [6.67, 10.26, 5.44], [6.87, 0.75, 0.25], [2.45, 9.89, 6.06], [3.86, 2.73, 3.63], [0.59, 1.3, 5.74], [3.29, 4.37, 5.77], [3.1, 8.83, 8.6], [7.39, 3.34, 2.58], [6.1, 9.65, 2.32], [1.39, 5.23, 7.49], [5.46, 10.18, 7.81], [0.08, 2.78, 3.33], [9.72, 6.56, 0.69], [4.52, 1.6, 6.18], [3.43, 5.5, 3.23]], "Si": [[0.31, 2.55, 10.23], [3.03, 7.28, 9.31], [1.35, 10.55, 4.92], [3.54, 1.16, 3.01], [10.27, 9.16, 3.05], [5.55, 10.6, 0.99], [9.02, 6.55, 2.28], [6.92, 2.18, 9.95], [1.84, 9.32, 7.58], [8.74, 8.81, 9.14], [6.14, 9.14, 6.66], [3.52, 6.84, 2.13], [0.35, 7.65, 0.4], [9.37, 5.16, 10.34], [7.34, 3.38, 4.31], [3.04, 4.81, 7.41], [0.62, 7.73, 5.58], [9.62, 5.22, 4.8], [6.81, 6.16, 4.19], [3.02, 1.15, 10.62], [0.19, 1.27, 7.52], [8.07, 0.56, 5.89], [5.45, 0.72, 4.97], [0.16, 4.12, 2.19], [0.56, 1.44, 2.27], [2.46, 5.38, 4.62], [4.79, 9.14, 3.28], [0.01, 4.22, 7.57], [6.92, 4.72, 1.57], [3.9, 4.03, 2.42], [6.58, 5.32, 9.23], [6.23, 5.11, 6.33], [10.28, 2.52, 4.95], [2.1, 9.56, 1.89], [0.63, 6.53, 8.29], [4.99, 1.26, 7.84], [4.36, 3.12, 5.29], [4.35, 9.86, 9.05], [0.55, 10.53, 9.99]]}}, "density": {"method": "It's an input.", "g_per_cm3": 2.52}, "pressure": {"method": "The static pressure at that density, in r²SCAN+rVV10 by our DFT code.", "known_error": "It was within 1.5 GPa of VASP's in 19 films. It depends on the quench, and isn't a prediction of a deposited film's stress.", "gpa": 4.4}, "thermal_conductivity": {"method": "Calculated by the harmonic theory of Allen and Feldman, in r²SCAN+rVV10 without spin, by our plane-wave PAW DFT code. That relaxed the cell's atoms again at its volume, to 0.003 eV/Å, and found its force constants by perturbation theory, at 500 eV and the k-point (¼, ¼, ¼). They were interpolated to 4×4×4 wavevectors, with the long-ranged forces of the Born charges. A mode's diffusivity sums its couplings to the others by the heat flux, and we gave that sum's delta function a Gaussian's standard deviation of 1.8 meV, which is four spacings of the lower half of the modes. The modes have Bose–Einstein statistics, and the structure is frozen at every temperature. Anharmonicity, the long free paths of sound waves, any electrons' heat and a film's interfaces are left out.", "known_error": "It failed its check, and can read far too low. For 17 films of silicon nitride, silicon and carbon at room temperature, it gave a median 0.7 of the measured value, and 0.4 to 1.0 for eight in ten. It told them apart no better than one constant does. Hydrogenated silicon came out at a third of the measured value, and a bulk diamond-like carbon at under a tenth. Three carbon films read 0.8 to 1.5 at room temperature, and 0.4 to 0.9 at 100 K.", "cautions": ["Some of these results are doubtful; see the notes after them."], "at_300_k_w_per_m_k": 1.01, "along_x_y_and_z_at_300_k_w_per_m_k": [0.786, 1.04, 1.2], "by_temperature_w_per_m_k": {"100 K": 0.409, "150 K": 0.624, "200 K": 0.786, "250 K": 0.911, "300 K": 1.01, "400 K": 1.14, "500 K": 1.23, "600 K": 1.28}, "notes_on_the_results": {"cautions": ["In this cell, halving or doubling the Gaussian changes the value at 100 K by 11%."]}}, "dielectric_response": {"method": "Perturbation theory in r²SCAN+rVV10 by our DFT code, on a shifted 2×2×2 mesh, with the ions' part from the harmonic modes at Γ. One soft mode can dominate that part in a cell.", "known_error": "These weren't checked against measurements, and defect levels in a quenched cell's gap can inflate them. In 16 cells the electronic constant was a median 7% above that of a method in VASP, and the static one 11%.", "electronic_dielectric_constant": 3.99, "static_dielectric_constant": 7.86, "mean_born_charges_e": {"H": -0.08, "N": -2.31, "Si": 2.99}}, "run_times": ["r²SCAN+rVV10 relaxation, perturbation theory with a field and Allen–Feldman sums in our DFT code (129 atoms): 797 s on 16 vCPUs (AMD EPYC)."]}